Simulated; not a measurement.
{"formula": "Zr3Ni8Ga", "space_group": "R3m", "property": "relaxed structure and formation energy", "method": {"name": "r²SCAN", "program": "dft", "known_error": "On magnetic metals in our tests, it missed measured formation enthalpies by 0.08 eV per atom and volumes by 2% on average. Its competing phases and elements may have used any of our builds. Put on one zero, their energies agreed within 0.13 meV per atom in nine of ten, but about one magnetic run in fifty ended in another state."}, "notes": ["A learned potential took the relaxation's first steps, and DFT finished it. No distortion of lower symmetry was looked for, except any that an order of spins or orbitals brings, so the crystal may be unstable against one.", "The hull is built from a list of measured and predicted phases of these elements, in the same method. Most of those were relaxed by a learned potential and then loosely by DFT, which in a few left the potential's cell as it was.", "In our tests the cohesive energies of 22 transition metals missed by 0.4 eV per atom on average, and a compound carries its elements' errors in proportion.", "The states at the Fermi level are averaged over about 0.1 eV.", "A label such as Zr1 counts that element's sites, in the structure's order.", "The formation energy is relative to ω-Zr (lower in r²SCAN than its usual form), ferromagnetic fcc Ni and α-Ga.", "Our list of phases has no other structure of this formula, so none was compared."], "caution": "Some of these results are doubtful; see the notes after them.", "structure": {"cell": {"a": 4.83, "c": 23.675}, "sites": [["Zr", "3a", 0, 0, 0], ["Zr", "3a", 0, 0, 0.1278], ["Zr", "3a", 0, 0, 0.5161], ["Ni", "3a", 0, 0, 0.3181], ["Ni", "3a", 0, 0, 0.819], ["Ni", "9b", 0.1657, 0.8343, 0.4028], ["Ni", "9b", 0.1686, 0.8314, 0.9019], ["Ga", "3a", 0, 0, 0.6409]], "relaxed_in": "r²SCAN", "before_relaxation": {"source": "a calculated one from the Alexandria database", "space_group": "R3m", "cell": {"a": 4.879, "c": 23.925}, "sites": [["Zr", "3a", 0, 0, 0], ["Zr", "3a", 0, 0, 0.1276], ["Zr", "3a", 0, 0, 0.5154], ["Ni", "3a", 0, 0, 0.318], ["Ni", "3a", 0, 0, 0.8185], ["Ni", "9b", 0.1656, 0.8344, 0.4027], ["Ni", "9b", 0.1683, 0.8317, 0.9015], ["Ga", "3a", 0, 0, 0.6402]]}}, "values": {"formation_energy_eV_per_atom": -0.431, "energy_above_hull_meV_per_atom": 65, "cohesive_energy_eV_per_atom": 5.19, "band_gap_eV": 0.0, "states_at_fermi_level_per_eV_per_atom": 0.66, "unenhanced_sommerfeld_coefficient_mJ_per_K2_per_mol_of_atoms": 1.55, "density_g_per_cm3": 8.47, "volume_Å3_per_atom": 13.29, "magnetic_order": "ferromagnetic", "kind_of_order_is_decided_in_this_method": false, "net_moment_μB_per_formula_unit": 0.58, "dimensions_of_bonding": 3, "is_polar": true, "nearest_neighbours_Å": {"Ni–Ni": 2.39, "Ni–Ga": 2.66, "Zr–Ni": 2.72}, "neighbours": {"Zr1": "12 Ni (3 at 2.72, 3 at 2.81 and 6 at 2.92 Å), 3 Ga at 2.85 Å and 1 Zr at 3.02 Å", "Zr2": "12 Ni (6 at 2.78, 3 at 2.85 and 3 at 2.89 Å) and 4 Zr (1 at 3.02 and 3 at 3.08 Å)", "Zr3": "12 Ni (6 at 2.72, 3 at 2.88 and 3 at 3.02 Å), 1 Ga at 2.96 Å and 3 Zr at 3.08 Å", "Ni1": "6 Ni (3 at 2.40 and 3 at 2.44 Å), 3 Ga at 2.80 Å and 3 Zr at 2.81 Å [icosahedron]", "Ni2": "6 Ni (3 at 2.41 and 3 at 2.42 Å) and 6 Zr (3 at 2.85 and 3 at 2.88 Å) [icosahedron]", "Ni3": "6 Ni at 2.40 to 2.44 Å, 1 Ga at 2.66 Å and 5 Zr (2 at 2.78, 2 at 2.92 and 1 at 3.02 Å) [icosahedron]", "Ni4": "6 Ni at 2.39 to 2.44 Å, 4 Zr (3 at 2.72 and 1 at 2.89 Å) and 2 Ga at 2.96 Å [icosahedron]", "Ga": "12 Ni (3 at 2.66, 3 at 2.80 and 6 at 2.96 Å) and 4 Zr (3 at 2.85 and 1 at 2.96 Å)"}, "lowest_mixture_of_other_formulas": [{"formula": "ZrNi3", "space_group": "P6_3/mmc", "share_of_atoms": 0.667, "formation_energy_eV_per_atom": -0.441, "structure_is_from": "the Materials Project"}, {"formula": "Ni2ZrGa", "space_group": "P6_3/mmc", "share_of_atoms": 0.333, "formation_energy_eV_per_atom": -0.606, "structure_is_from": "OQMD"}], "energy_above_that_mixture_meV_per_atom": 65}, "notes_on_the_results": {"notes": ["The Ni₂ZrGa in the mixture lies 66 meV per atom below a measured form, which is in space group Fm-3m (COD 1522464).", "The magnetic order is undecided, since the lowest states are too close to rank with confidence. DFT often gives a metal weak moments that the real one lacks, so this one's may not be real."]}, "run_times": {"relaxation_and_ground_state": ["The learned potential PET-OMat, first guess at the structure, which DFT may not use (12 atoms): 8 s on 4 vCPUs (AMD EPYC).", "r²SCAN single point, 10 runs (12 atoms): from 21 s (64 k-points, spin-polarised) to 71 s (242 k-points, spin-polarised, light settings) on 4 vCPUs (Intel Xeon), summing to 7.3 min.", "r²SCAN single point, 3 runs (12 atoms, spin-polarised): from 15 s to 26 s (both of those: 242 k-points, light settings) on 16 vCPUs (AMD EPYC), summing to 60 s.", "r²SCAN relaxation (12 atoms, 256 k-points, spin-polarised, 4 steps): 15 s on 16 vCPUs (AMD EPYC).", "r²SCAN single point with band energies (12 atoms, 500 k-points, bands at 154 k-points, spin-polarised): 31 s on 16 vCPUs (AMD EPYC).", "Together these used 58 vCPU-minutes."]}}